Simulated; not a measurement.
{"formula": "TbMo6Se8", "space_group": "R-3", "property": "optical response and colour of a metal", "method": {"name": "r²SCAN", "program": "our DFT code", "known_error": "In our tests on 21 metals, its reflectance near 633 nm missed the measured one by 4 percentage points in the median, but by 19 to 28 in copper, TiN and AuAl₂, and in an earlier test by 38 in VN."}, "notes": ["The spectrum is that of independent particles, without local fields or spin–orbit coupling. The free electrons' damping isn't calculated, but taken as 0.1 eV. The transitions between bands are smeared by 0.1 eV, and their lifetimes, which would smooth peaks and dips, are left out.", "A reflectance is a flat surface's at normal incidence, and the colour is that of its mirror reflection in daylight. They and ε are means over polarisations. The film is free-standing and has that mean ε, and the sunlight is AM1.5G. The sphere is far smaller than the wavelength, and a value for a range is a mean over photon energy.", "The 4f electrons of Tb are held in the core, so every transition from or to them is missing.", "The lowest plasmon is taken as the first energy at which ε₁ rises through zero with an ε₂ under 2, or under 5 if that zero is sharp. The strongest peak of energy loss can lie far higher. Over 8 eV ε₁ often grazes zero, so the plasmon can be many eV wide, and another zero could have counted. Its energy hasn't been tested against measurement.", "The remaining notes are on the crystal's structure and ground state.", "Tb is calculated as trivalent, with its 4f electrons held in the core, so their moment and levels are left out. Its PAW file is pslibrary's, regenerated with an added f projector that was set by agreement with VASP."], "values": {"unscreened_plasma_energy_of_free_electrons_eV": 1.25, "least_unscreened_plasma_energy_over_polarisations_eV": 0.83, "polarisation_of_plasmon_and_onset": "along c", "lowest_plasmon_eV": 21.11, "interband_onset_eV": null, "reflectance_percent": {"450 nm": 43, "550 nm": 44, "633 nm": 44, "650 nm": 44}, "permittivity_at_633_nm": {"ε1": 20, "ε2": 11}, "interband_ε2": {"0.5 eV": 8.4, "0.75 eV": 3.9, "1 eV": 2.4, "1.25 eV": 3.3, "1.5 eV": 5.0, "2 eV": 12, "3 eV": 13, "5 eV": 13}, "colour_CIELAB": {"L*": 72, "a*": 0, "b*": 1, "C*": 1}, "sunlight_absorbed_by_an_opaque_piece_percent": 60, "daylight_through_a_10_nm_film_percent": 28, "width_of_hyperbolic_range_eV": 0.0, "absorption_of_a_small_sphere_in_water_um2_per_um3": {"400 to 700 nm": 6.9, "700 to 1350 nm": 1.4}, "mean_interband_ε2_from_800_to_2500_nm": 3.8}, "structure": {"cell": {"a": 9.507, "c": 11.843}, "sites": [["Tb", "3a", 0, 0, 0], ["Mo", "18f", 0.0172, 0.1693, 0.4065], ["Se", "6c", 0, 0, 0.2375], ["Se", "18f", 0.0053, 0.627, 0.7487]], "relaxed_in": "r²SCAN", "starting_structure": "a calculated one from the Materials Project"}, "ground_state": {"method": "r²SCAN", "program": "our DFT code", "energy_above_hull_meV_per_atom": 10, "magnetic_order_without_4f_moments": "none"}, "notes_on_the_results": {"notes": ["The free electrons' plasma energy is 1.25 eV (0.8 across c and 1.8 along c). The plasmon is given for light polarised along c, where the crystal conducts best. That polarisation's ε₁ first rises through zero at 0.45 eV, but with an ε₂ of 8.9 that is too damped to count as a plasmon. The lowest zero that is sharp, or has little loss, is the plasmon at 21.11 eV.", "Up to 8 eV, the mean ε₂ of the transitions between bands has a local peak of 19 at 3.9 eV. For light polarised along c, the ε₂ of the transitions between bands is already over 1 at 0.3 eV, the lowest energy that is looked at, so no onset is given. A clear window, in which it stays under 1 just above the plasmon, is looked for only where the plasmon lies under 5 eV.", "At 633 nm, depending on the polarisation, it reflects 46% across c and 42% along c, a contrast of 4 points.", "The absorption of a small sphere of it in water has no strong, clear peak between 0.5 and 5 eV, but rises to 41 μm² per μm³ by 5 eV. The sphere's plasmon needs ε₁ near −3.5 and a small ε₂.", "From 4.19 eV to 4.75 eV, ε₁ is negative for one polarisation and positive for another, and that is the widest of several such stretches. But to count as hyperbolic it has to be larger in size than ε₂ in both, and no such range is 0.05 eV wide. Within that stretch it comes nearest at 4.50 eV, where ε is 2.0 + 16i across c and −2.0 + 16i along c.", "The remaining notes are on the crystal's structure and ground state.", "The ground state's Fermi level lies about 0.2 eV below a gap of about 0.9 eV, with 1 hole between them for every 15 atoms."]}, "run_times": {"this_property": ["Our DFT code, r²SCAN single point with independent-particle optics (15 atoms, 250 k-points, 236 bands, k·p interpolation between the k-points): 73 s on 16 vCPUs (AMD EPYC)."]}}